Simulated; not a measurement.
{"formula": "SiO2", "space_group": "C222_1", "property": "second-order optical susceptibility", "method": {"name": "r²SCAN perturbation theory to third order, for the electrons at low frequency with the ions held", "program": "The DFT code, with our own scripts for the figures over directions", "known_error": "In our tests on 17 crystals with gaps over 1.5 eV in r²SCAN, a main entry was typically 15% from the one measured with infrared light and at worst 3 times it, in NaNO₂, and small entries were far rougher."}, "notes": ["The response has local fields but no excitons, and keeps r²SCAN's own gap, which is about 6.3 eV on its k-mesh, though a mesh can miss the band edges.", "d is half of χ⁽²⁾, in Voigt's notation with x, y and z along a, b and c. Symmetry, and Kleinman's at low frequency, gives the entries that aren't listed, and all change sign in the inverted crystal.", "A powder's d is Kurtz and Perry's root mean square over orientations, which ignores phase matching. The largest d is a size, without its sign.", "Miller's ratio is the powder's d over the cube of the mean linear susceptibility.", "The remaining notes are on the crystal's structure and ground state.", "The gap in r²SCAN is typically 20 to 30% too narrow, by our tests."], "caution": "The crystal's structure or ground state is in some doubt; see the notes after the results.", "values": {"powder_d_pm_per_V": 0.14, "largest_d_with_pump_and_harmonic_polarised_alike_pm_per_V": 0.19, "light_polarised_for_that_d": "at θ = 55° from z and φ = 45° from x", "d_pm_per_V": {"d14": -0.17}, "refractive_indices_for_light_polarised": {"along a": 1.467, "along b": 1.467, "along c": 1.469}, "miller_ratio_pm_per_V": 0.093}, "measured": ["Measured on SiO2 (phase not stated): refractive index 1.55 (single crystal, at 488 nm, in the basal plane).", "Measured on SiO2 (quartz, P3121): refractive index 1.54 (single crystal, at 1000 nm, along c).", "Measured on SiO2 (quartz, P3121): refractive index 1.553 (single crystal, at 450 nm, in the basal plane).", "Measured on SiO2 (quartz): refractive index 1.553 (single crystal, along c, visible light, exact wavelength uncertain).", "Measured on SiO2 (quartz, P3121): refractive index 1.544 (at 589 nm, in the basal plane, synthetic).", "Measured on SiO2 (hexagonal): refractive index 1.5479 (single crystal, at 768 nm, along c, 291 K)."], "structure": {"cell": {"a": 4.933, "b": 8.82, "c": 8.209}, "sites": [["Si", "8c", 0.0906, 0.1639, 0.4372], ["O", "4a", 0.809, 0, 0], ["O", "4b", 0, 0.1542, 0.25], ["O", "8c", 0.161, 0.2181, 0.9515]], "relaxed_in": "r²SCAN", "starting_structure": "a calculated one from the Materials Project"}, "ground_state": {"method": "r²SCAN", "program": "dft", "energy_above_hull_meV_per_atom": 9, "magnetic_order": "none"}, "notes_on_the_results": {"notes": ["The remaining notes are on the crystal's structure and ground state.", "The crystal's relaxation began in space group P2_1 with 12 atoms in the primitive cell, and ended within 0.03 Å of the higher symmetry of space group C222_1.", "The crystal lies 9 meV per atom above another structure of this formula, a measured one (COD 9005017) in space group P3_221."]}, "run_times": {"this_property": ["r²SCAN DFPT Raman tensors and χ⁽²⁾ with their ground state (12 atoms, 24 k-points, 75-point k-mesh for the density and further k-points of its own for the field's response): 29 s on 16 vCPUs (AMD EPYC)."]}}